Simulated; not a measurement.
{"material": "amorphous In₃₈Sn₃₆Zn₂₆ oxide", "nominal_atomic_percent": {"In": 14.9, "O": 60.78, "Sn": 14.12, "Zn": 10.2}, "how_its_cells_were_made": "The learned potential PET-MAD-S 1.6 cooled 6 melts of about 99 atoms (starting temperature 3400 to 3900 K) at 75 to 86 K/ps, with its pressure corrected to DFT's, to 45% of their starting temperature, and then to 300 K in a few ps. VASP, in r²SCAN+rVV10 without spin, then relaxed each glass's atoms and volume at 0 K. Springs kept the hot anions from pairing. So fast a quench leaves more disorder than a real glass has, and the composition may really crystallise or unmix.", "cell": "Number 1 of 6. One cell's values scatter about the glass's.", "atoms_in_the_cell": {"In": 14, "O": 59, "Sn": 14, "Zn": 10}, "structure": {"method": "A learned potential's quench, last relaxed in r²SCAN+rVV10 by our DFT code.", "cubic_cell_side_angstrom": 10.61, "positions_angstrom": {"In": [[4.0, 4.4, 2.06], [2.91, 6.28, 8.79], [5.45, 2.73, 4.5], [0.62, 9.83, 1.74], [5.51, 4.24, 7.86], [8.11, 1.03, 3.11], [5.29, 0.92, 9.25], [2.95, 10.4, 4.47], [6.73, 3.1, 0.78], [4.34, 8.56, 7.11], [0.93, 8.31, 6.37], [10.39, 2.11, 0.43], [6.74, 0.37, 6.17], [10.54, 6.07, 4.04]], "O": [[1.49, 1.7, 7.92], [7.03, 4.0, 9.34], [0.94, 3.72, 9.95], [4.64, 7.91, 4.49], [3.91, 6.39, 6.75], [2.79, 5.2, 0.44], [0.59, 9.68, 8.35], [4.66, 0.96, 5.61], [3.66, 5.51, 3.8], [4.28, 2.72, 0.65], [4.0, 10.57, 0.25], [9.66, 7.46, 5.61], [6.66, 5.84, 6.89], [0.98, 3.33, 1.88], [6.22, 4.62, 4.4], [7.26, 7.27, 3.37], [1.93, 4.6, 7.49], [9.3, 0.6, 1.43], [8.4, 10.6, 7.53], [9.41, 4.81, 8.1], [9.01, 5.0, 5.1], [9.76, 1.93, 8.99], [10.26, 6.2, 10.46], [1.7, 6.83, 5.03], [3.6, 8.32, 9.13], [6.32, 1.98, 7.59], [1.18, 4.24, 4.63], [4.05, 2.75, 8.61], [9.22, 8.84, 0.12], [1.4, 8.56, 0.12], [9.89, 2.08, 3.71], [7.4, 1.97, 4.93], [7.48, 6.64, 0.21], [4.59, 7.6, 1.69], [3.66, 0.14, 8.13], [5.99, 4.84, 1.64], [2.04, 8.99, 3.18], [3.65, 2.72, 3.29], [4.75, 5.58, 9.33], [1.09, 7.09, 8.12], [7.39, 9.96, 4.26], [9.23, 5.84, 2.37], [9.83, 8.67, 2.86], [6.26, 8.98, 6.69], [4.12, 3.64, 6.09], [2.71, 9.3, 6.18], [7.04, 1.39, 10.3], [4.6, 10.32, 3.11], [8.79, 7.43, 8.32], [1.27, 0.63, 0.15], [10.02, 2.48, 6.52], [8.88, 3.69, 0.62], [6.22, 1.87, 2.45], [6.97, 9.19, 1.56], [10.54, 10.06, 5.64], [1.32, 6.4, 2.42], [2.03, 1.51, 5.32], [2.01, 0.85, 2.67], [6.27, 9.57, 9.52]], "Sn": [[0.35, 3.45, 8.02], [10.31, 0.62, 7.28], [8.54, 5.2, 9.93], [5.95, 8.79, 3.23], [2.69, 5.12, 5.66], [8.47, 7.69, 1.71], [2.34, 10.02, 9.57], [3.99, 1.18, 1.91], [8.6, 6.13, 6.72], [3.01, 7.32, 3.2], [0.84, 5.11, 1.01], [1.24, 2.46, 3.71], [10.49, 8.0, 9.45], [3.28, 1.83, 6.92]], "Zn": [[5.56, 6.23, 0.33], [7.85, 10.3, 0.18], [5.52, 6.21, 5.24], [7.49, 5.29, 3.2], [9.13, 9.12, 4.64], [4.98, 8.8, 0.13], [7.5, 8.88, 8.21], [2.91, 3.41, 9.99], [8.95, 3.12, 5.09], [7.91, 2.14, 8.62]]}}, "density": {"method": "The volume that VASP's r²SCAN+rVV10 gave after the learned potential's quench.", "known_error": "It was 4% from the measured density (root mean square) in 45 oxide glasses and dense films.", "g_per_cm3": 6.77}, "thermal_conductivity": {"method": "Calculated by the harmonic theory of Allen and Feldman, in r²SCAN+rVV10 without spin, by our plane-wave PAW DFT code. That relaxed the cell's atoms again at its volume, to 0.003 eV/Å, and found its force constants by perturbation theory, at 500 eV and Γ. They were interpolated to 4×4×4 wavevectors, with the long-ranged forces of the Born charges. A mode's diffusivity sums its couplings to the others by the heat flux, and we gave that sum's delta function a Gaussian's standard deviation of 1.1 meV, which is four spacings of the lower half of the modes. The modes have Bose–Einstein statistics, and the structure is frozen at every temperature. Anharmonicity, the long free paths of sound waves, any electrons' heat and a film's interfaces are left out.", "known_error": "It usually reads low, and it failed its check on films. For about 55 bulk oxide glasses at room temperature, it gave a median 0.8 of the measured value, and 0.65 to 1.1 for eight in ten. About a quarter of those were measured as diffusivities, which we multiplied by our own heat capacities. For 19 oxide and nitride films the median was 0.8 too, but that range was 0.5 to 1.6, and it predicted the changes between one laboratory's films no better than assuming none. In–Zn and In–Ga–Zn oxides read 0.45 to 0.75, and no oxide of Hf or Zr could be checked. Other temperatures are nearly unchecked, and the cold values can be much lower still, as Si₃N₄'s was at 100 K.", "at_300_k_w_per_m_k": 0.844, "along_x_y_and_z_at_300_k_w_per_m_k": [0.852, 0.841, 0.838], "by_temperature_w_per_m_k": {"100 K": 0.461, "150 K": 0.615, "200 K": 0.721, "250 K": 0.793, "300 K": 0.844, "400 K": 0.904, "500 K": 0.937, "600 K": 0.956}}, "dielectric_response": {"method": "Perturbation theory in r²SCAN+rVV10 by our DFT code, on a shifted 2×2×2 mesh, with the ions' part from the harmonic modes at Γ. One soft mode can dominate that part in a cell.", "known_error": "These weren't themselves checked against measurements. In 356 oxide cells both constants were a median 2% above those of a method in VASP, whose static constant erred by about 25% against measured oxides. That one was 1.6 to 1.8 times too high for five of nine films with much La or Zr, and only 0.4 to 0.6 of the four highest measured constants, those of Nb₂O₅, SrTa₂O₆, LaLuO₃ and a bismuth borate.", "electronic_dielectric_constant": 4.54, "static_dielectric_constant": 19.5, "mean_born_charges_e": {"In": 3.34, "O": -2.13, "Sn": 4.09, "Zn": 2.18}}, "run_times": ["r²SCAN+rVV10 relaxation, perturbation theory with a field and Allen–Feldman sums in our DFT code (97 atoms): 527 s on 16 vCPUs (AMD EPYC)."]}